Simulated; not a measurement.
{"formula": "ScRuH", "space_group": "Pmma", "property": "orbital make-up of the electronic states", "method": {"name": "r²SCAN, with Löwdin's projections of the states", "program": "our DFT code", "known_error": "In our tests on 61 crystals, our DFT code and VASP agreed within 0.05 eV on a centre and 1 point on a share nine times in ten, but another choice of orbitals often changes a share by 10 to 60% of itself, and typically moves a centre by 0.1 eV, or by 0.3 for an early metal's d and 0.7 for a metal's p."}, "notes": ["Our DFT code projects the states on free atoms' orbitals, made orthogonal by Löwdin's method, and our own script averages over energy, so counts and shares are approximate.", "A shell's centre is the mean energy of the middle 80% of its filled states, over all its element's atoms, and its marks are the means around their 10% and 90% points. Its count includes its share of the bonds, so a formally empty shell has one too.", "Energies are from the Fermi level, and states are counted down to −12 eV, or −17 for Sc 3d. A shell may have gaps between its marks, so its centre is a mean and needn't be a level. Weight in a distant band can pull a mark far out, and the centre too.", "Densities of states are of both spins, and are converged to about 5%, except beside narrow peaks and in dips. Those at the Fermi level are averaged over about 0.1 eV, so beside a steep edge they take in its tail.", "The rest of the states lies in shells that aren't named, such as most elements' outer s, or in no orbital, as between the atoms. Most metals' empty p shells aren't projected on, so their neighbours' counts and shares take in part of that weight.", "The d shell of Sc is wide enough to take in part of the neighbours' states, so its weight in the filled states and at the Fermi level can be too high."], "values": {"filled_shells": {"Sc 3d": {"electrons_per_atom": 1.8, "centre_eV": -2.47, "lower_mark_eV": -5.6, "upper_mark_eV": -1.0}, "Ru 4d": {"electrons_per_atom": 7.5, "centre_eV": -2.44, "lower_mark_eV": -4.6, "upper_mark_eV": -1.3}, "H 1s": {"electrons_per_atom": 1.1, "centre_eV": -7.35, "lower_mark_eV": -8.5, "upper_mark_eV": -3.1}}, "states_at_the_fermi_level_per_eV_per_atom": 0.16, "mean_states_per_eV_per_atom_in_ranges_from_the_fermi_level": {"−1.5 to 0 eV": 0.41, "−0.3 to 0 eV": 0.14, "0 to 0.3 eV": 0.22, "0 to 1.5 eV": 0.49}, "shares_at_the_fermi_level_percent": {"Ru 4d": 60, "Sc 3d": 22, "H 1s": 2, "the rest": 16}, "states_at_the_fermi_level_per_eV_per_atom_of_its_element": {"Sc 3d": 0.1, "Ru 4d": 0.29, "H 1s": 0.011}}, "structure": {"cell": {"a": 4.643, "b": 3.279, "c": 4.69}, "sites": [["Sc", "2e", 0.25, 0, 0.2569], ["Ru", "2f", 0.25, 0.5, 0.7229], ["H", "2b", 0, 0.5, 0]], "relaxed_in": "r²SCAN", "starting_structure": "a calculated one, made by putting other elements into a structure from the Materials Project or the Crystallography Open Database and relaxing it with the learned potential PET-OMat"}, "ground_state": {"method": "r²SCAN", "program": "our DFT code", "energy_above_hull_meV_per_atom": 0, "magnetic_order": "none"}, "notes_on_the_results": {"notes": ["Within 1.5 eV of the Fermi level the density of states, per eV and atom and averaged over about 0.1 eV, is highest (1.17) at the lower end of that range. Within 1.5 eV of the Fermi level it is lowest (0.13) at −0.45 eV."]}, "run_times": {"this_property": ["Our DFT code, r²SCAN single point with density of states (6 atoms, 704 k-points, 3,920-point k-mesh for the density of states): 15 s on 16 vCPUs (Intel Xeon)."]}}